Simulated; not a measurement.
{"material": "amorphous Ge₃₆Se₄₂S₂₂", "nominal_atomic_percent": {"Ge": 36.0, "S": 22.0, "Se": 42.0}, "how_its_cells_were_made": "A learned potential (a NEP) cooled 6 melts of about 100 atoms (starting temperature 1200 K) at 0.7 K/ps, under 0.3 GPa, and another, PET-MAD, annealed them. VASP, in r²SCAN+rVV10 without spin, then relaxed each glass's atoms and volume at 0 K. The melts were cooled under a load, which was chosen to bring six trial glasses near their measured densities. So fast a quench leaves more disorder than a real glass has, and the composition may really crystallise or unmix.", "cell": "Number 3 of 6. One cell's values scatter about the glass's.", "atoms_in_the_cell": {"Ge": 36, "S": 22, "Se": 42}, "structure": {"method": "A learned potential's quench, last relaxed in r²SCAN+rVV10 by our DFT code.", "cubic_cell_side_angstrom": 14.365, "positions_angstrom": {"Ge": [[7.79, 0.79, 10.35], [4.88, 3.62, 0.82], [7.82, 13.95, 1.49], [14.21, 8.6, 10.1], [8.58, 12.22, 9.42], [6.0, 11.22, 11.85], [6.74, 2.78, 6.58], [3.52, 5.98, 10.48], [11.69, 5.27, 6.17], [8.06, 6.11, 6.4], [13.16, 9.36, 13.89], [13.38, 13.46, 1.6], [14.33, 2.8, 7.3], [13.93, 11.94, 10.65], [4.51, 2.2, 4.05], [6.39, 9.47, 5.63], [13.97, 0.42, 12.77], [2.35, 10.19, 1.4], [4.96, 8.03, 13.76], [6.78, 4.51, 9.66], [3.71, 9.17, 4.31], [10.13, 13.8, 3.45], [7.61, 5.51, 12.95], [13.42, 1.29, 4.04], [0.54, 0.77, 9.39], [10.62, 7.08, 13.95], [9.46, 11.36, 5.85], [2.07, 3.16, 3.0], [11.26, 0.54, 10.13], [5.74, 0.25, 13.69], [10.2, 3.37, 7.88], [8.37, 8.88, 13.33], [0.07, 8.75, 3.98], [2.26, 10.41, 12.36], [0.82, 5.65, 9.2], [11.86, 8.59, 5.57]], "S": [[2.45, 11.74, 14.15], [5.49, 1.12, 5.71], [2.93, 1.09, 2.94], [12.74, 7.28, 3.93], [9.68, 2.36, 9.94], [6.82, 3.81, 11.76], [4.29, 9.8, 6.37], [4.32, 9.58, 11.78], [10.81, 13.12, 5.42], [3.06, 8.21, 0.96], [3.21, 3.84, 4.82], [13.79, 13.27, 8.85], [2.22, 4.19, 10.17], [7.1, 10.56, 10.04], [10.44, 8.82, 12.51], [13.33, 12.63, 12.66], [7.61, 13.88, 8.38], [6.04, 2.85, 2.58], [3.15, 11.08, 3.29], [13.5, 2.57, 9.36], [8.86, 2.29, 6.33], [1.77, 11.47, 10.49]], "Se": [[1.85, 1.37, 7.5], [11.58, 7.38, 7.54], [14.13, 3.46, 3.31], [6.09, 4.93, 5.81], [7.17, 11.72, 5.43], [4.21, 2.03, 13.53], [9.92, 5.01, 13.05], [3.66, 6.11, 12.78], [5.94, 2.48, 8.81], [0.49, 0.77, 0.54], [14.35, 10.1, 1.94], [0.13, 13.63, 3.85], [13.72, 10.1, 5.8], [7.98, 0.96, 13.92], [2.69, 4.52, 1.17], [9.63, 5.7, 4.76], [12.85, 6.97, 0.17], [2.03, 7.49, 4.34], [7.22, 10.87, 13.86], [9.51, 13.22, 11.32], [12.53, 1.7, 6.19], [11.64, 1.01, 2.43], [5.15, 13.42, 11.67], [5.42, 6.31, 9.14], [0.46, 5.07, 6.88], [8.84, 5.37, 8.66], [8.84, 7.85, 1.05], [5.83, 8.33, 3.61], [12.35, 10.25, 10.49], [8.14, 0.67, 3.54], [9.55, 12.3, 1.69], [2.32, 7.54, 9.13], [12.04, 1.65, 12.27], [10.06, 9.6, 4.39], [1.58, 0.75, 11.47], [5.56, 13.25, 1.26], [7.7, 8.31, 7.21], [0.86, 8.51, 12.6], [6.52, 5.42, 0.7], [13.3, 6.27, 10.45], [7.19, 7.53, 11.74], [10.14, 10.96, 8.09]]}}, "density": {"method": "The volume that VASP's r²SCAN+rVV10 gave after the learned potential's quench.", "known_error": "It was about 4% under the measured density in 32 chalcogenide glasses and films.", "g_per_cm3": 3.72}, "thermal_conductivity": {"method": "Calculated by the harmonic theory of Allen and Feldman, in r²SCAN+rVV10 without spin, by our plane-wave PAW DFT code. That relaxed the cell's atoms again at its volume, to 0.003 eV/Å, and found its force constants by perturbation theory, at 300 eV and Γ. They were interpolated to 4×4×4 wavevectors, with the long-ranged forces of the Born charges. A mode's diffusivity sums its couplings to the others by the heat flux, and we gave that sum's delta function a Gaussian's standard deviation of 0.49 meV, which is four spacings of the lower half of the modes. The modes have Bose–Einstein statistics, and the structure is frozen at every temperature. Anharmonicity, the long free paths of sound waves, any electrons' heat and a film's interfaces are left out.", "known_error": "It usually reads low, and it failed its check on changes. For about 35 chalcogenide glasses and films at room temperature, it gave a median of about 0.75 of the measured value, and 0.6 to 1.15 for eight in ten. Most bulk selenides read about 0.7, as did Ge₂Sb₂Te₅, the best-measured film, while one laboratory's films and two Te-rich glasses mostly read high. It followed the changes among bulk Ge–Ga–Se glasses, but among like tellurides it did worse than assuming none. Other temperatures are unchecked, and many such glasses soften or crystallise below 600 K.", "at_300_k_w_per_m_k": 0.164, "along_x_y_and_z_at_300_k_w_per_m_k": [0.194, 0.142, 0.155], "by_temperature_w_per_m_k": {"100 K": 0.141, "150 K": 0.153, "200 K": 0.159, "250 K": 0.162, "300 K": 0.164, "400 K": 0.166, "500 K": 0.166, "600 K": 0.167}}, "dielectric_response": {"method": "Perturbation theory in r²SCAN+rVV10 by our DFT code, on one shifted k-point, with the ions' part from the harmonic modes at Γ. One soft mode can dominate that part in a cell.", "known_error": "These weren't checked against measurements, and defect levels in a quenched cell's gap can inflate them. In 99 chalcogenide cells the electronic constant was a median 6% above that of a method in VASP, and the static one 9%.", "electronic_dielectric_constant": 5.95, "static_dielectric_constant": 9.19, "mean_born_charges_e": {"Ge": 2.43, "S": -1.55, "Se": -1.28}}, "run_times": ["r²SCAN+rVV10 relaxation, perturbation theory with a field and Allen–Feldman sums in our DFT code (100 atoms): 851 s on 16 vCPUs (AMD EPYC)."]}